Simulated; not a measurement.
{"formula": "C13H13ClCuN2O3", "space_group": "P-1", "property": "refractive index and optical absorption", "method": {"name": "r²SCAN+rVV10 by independent particles, moved to HSE06's gap, without excitons, local fields, phonons or spin–orbit coupling", "program": "dft", "known_error": "We have no test on magnets, and in our tests on 54 other crystals with direct gaps over 1.2 eV, it missed the refractive index measured below the gap by 3% on average."}, "notes": ["In a magnet one shift for all transitions is crude, and those within an ion's own shell, which colour many such crystals, are missing. Local fields, which are strong in a molecule or a molecular ion, would lower the index most along its bonds, and can halve the birefringence, though they hardly changed a carbonate's.", "The onsets share the error of HSE06's gap. In our tests on nine magnetic oxides of copper, HSE06's gap was always wider than the measured one, by 1.4 eV on average.", "Coordinates of k are in the reciprocal axes of the conventional cell.", "The remaining notes are on the crystal's structure and ground state.", "r²SCAN binds monovalent Cu in oxides too weakly against divalent Cu and the metal, by about 0.1 eV for each Cu atom in our test against measurement. So it makes Cu₂O unstable against CuO and Cu, though the real one is stable. r²SCAN binds monovalent Cu in halides too weakly against divalent Cu and the metal, by 0.3 to 0.5 eV for each Cu atom in our tests against measurement. So it makes the real CuCl, CuBr and CuI unstable, and halides with less Cu too stable.", "Without a U, the gap in r²SCAN+rVV10 of a compound with moments on an open d shell can be several times too narrow.", "r²SCAN+rVV10 can choose the wrong magnetic order, or give one to a crystal that really has none."], "caution": "The crystal's structure or ground state is in some doubt; see the notes after the results.", "structure": {"cell": {"a": 7.443, "b": 9.016, "c": 11.073, "alpha": 90.14, "beta": 104.7, "gamma": 114.74}, "sites": [["N", "2i", 0.1365, 0.0405, 0.2184], ["N", "2i", 0.2308, 0.6393, 0.4925], ["H", "2i", 0.003, 0.3623, -0.0018], ["H", "2i", 0.1762, 0.4811, 0.8365], ["H", "2i", 0.1289, 0.5561, 0.3005], ["H", "2i", 0.156, 0.4093, 0.403], ["H", "2i", 0.184, 0.8257, 0.5638], ["H", "2i", 0.2538, 0.4824, 0.6269], ["H", "2i", 0.3041, 0.6835, 0.6884], ["H", "2i", 0.3243, 0.9201, 0.26], ["H", "2i", 0.3787, 0.5736, 0.3803], ["H", "2i", 0.4446, 0.4059, 0.7987], ["H", "2i", 0.4904, 0.6525, 0.6299], ["H", "2i", 0.5126, 0.0457, 0.1033], ["H", "2i", 0.4471, 0.7777, 0.0683], ["Cu", "2i", 0.0237, 0.0537, 0.6593], ["C", "2i", 0.0822, 0.1452, 0.152], ["C", "2i", 0.0844, 0.827, 0.8112], ["C", "2i", 0.1204, 0.3305, 0.9823], ["C", "2i", 0.1752, 0.2208, 0.0574], ["C", "2i", 0.1673, 0.7563, 0.4772], ["C", "2i", 0.2165, 0.3947, 0.8913], ["C", "2i", 0.2222, 0.5382, 0.3868], ["C", "2i", 0.2876, 0.0044, 0.2006], ["C", "2i", 0.3335, 0.1809, 0.0374], ["C", "2i", 0.3257, 0.6134, 0.6175], ["C", "2i", 0.3701, 0.3534, 0.8708], ["C", "2i", 0.3879, 0.0724, 0.1127], ["C", "2i", 0.4298, 0.2502, 0.9435], ["O", "2i", 0.091, 0.7859, 0.3704], ["O", "2i", 0.1432, 0.7248, 0.8559], ["O", "2i", 0.1573, 0.9177, 0.7296], ["Cl", "2i", 0.2473, 0.1646, 0.5412]], "relaxed_in": "r²SCAN+rVV10", "starting_structure": "a measured one from the Crystallography Open Database"}, "values": {"refractive_index_at_long_wavelengths": 1.79, "electronic_permittivity": 3.19, "refractive_index_at_589_nm": 1.84, "refractive_index_at_589_nm_by_polarisation": {"at 59° from b": 1.55, "at 17° from a": 1.89, "at 43° from c": 2.05}, "birefringence_at_long_wavelengths": 0.439, "birefringence_at_589_nm": 0.503, "abbe_number": 18, "onset_of_direct_absorption_at_1_per_μm_eV": 3.81, "onset_above_band_gap_eV": 0.61, "onset_of_direct_absorption_at_10_per_μm_eV": 3.92, "direct_absorption_at_589_nm_per_μm": 0, "efficiency_of_an_ideal_solar_cell_0.5_μm_thick_by_direct_absorption_percent": 0.5}, "ground_state": {"method": "r²SCAN+rVV10", "program": "dft", "energy_above_hull_meV_per_atom": 204, "magnetic_order": "ferromagnetic", "kind_of_order_is_decided_in_this_method": false}, "notes_on_the_results": {"notes": ["Every transition is moved up by 1.37 eV, which makes the least direct gap 3.23 eV, as in HSE06. The band gap in HSE06 is 3.20 eV, and without phonons nothing is absorbed between the two.", "The transition across r²SCAN+rVV10's least direct gap, at a point near k = (−0.48, 0.28, 0.28), is forbidden or nearly so: its Kane energy 2|p|²/m is under 0.01 eV. The first transition at that point whose mean Kane energy is 1 eV or more lies 1.93 eV higher.", "Direct absorption that is under 1 per μm, but can still matter in a thick piece, begins at the least direct gap of 3.23 eV.", "Some polarisation reaches 1 per μm at 3.68 eV, and at 3.83 eV all of them do, a spread of 0.14 eV. The first polarisation lies at 32° from c and the last at 11° from a, 32° apart. In between, the strongest absorption falls back to 0.28 per μm, at 3.77 eV.", "Up to 10 eV, the mean ε₂, smoothed by 0.1 eV, has peaks of 1.8 at 4.0 eV, 4.6 at 5.3 eV, 2.3 at 6.6 eV and 1.6 at 8.2 eV.", "The remaining notes are on the crystal's structure and ground state.", "Its volume ends 7% smaller than in the measured structure from which it began. The calculation leaves out thermal and zero-point expansion.", "The magnetic order is undecided, since the lowest states are too close to rank with confidence."]}, "run_times": {"this_property": ["HSE06 single point with band energies (66 atoms, 12 k-points, bands at 8 k-points, spin-polarised): 87 s on 32 vCPUs (Intel Xeon).", "r²SCAN+rVV10 single point with independent-particle optics (66 atoms, 60 k-points, 278 bands, k·p interpolation between the k-points, spin-polarised): 7.7 min on 16 vCPUs (Intel Xeon).", "r²SCAN+rVV10 single point with independent-particle optics (66 atoms, 60 k-points, 1 k-point for the optics, 85 empty bands, spin-polarised): 2.0 min on 16 vCPUs (AMD EPYC).", "Together these used 3.4 vCPU-hours."]}}